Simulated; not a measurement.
{"formula": "LiSrScCl6", "space_group": "P-31c", "property": "refractive index and optical absorption", "method": {"name": "r²SCAN+rVV10 by independent particles, moved to HSE06's gap, without excitons, local fields, phonons or spin–orbit coupling", "program": "dft", "known_error": "In our tests on 54 crystals with direct gaps over 1.2 eV, it missed the refractive index measured below the gap by 3% on average, while Abbe numbers were about a quarter too high, and absorption near the edge was often only half the measured."}, "notes": ["The onsets rest on HSE06's gap, which is too narrow in such halides, and leave out excitons, which lower a real edge and so take back part of that error. In our tests on five, that gap lay from 1.5 eV under the measured edge of absorption to 0.3 above it.", "The remaining notes are on the crystal's structure and ground state.", "The gap of a halide in r²SCAN+rVV10 is typically 25 to 35% too narrow, by our tests."], "structure": {"cell": {"a": 6.485, "c": 12.416}, "sites": [["Li", "2c", "1/3", "2/3", 0.25], ["Sr", "2b", 0, 0, 0], ["Sc", "2d", "2/3", "1/3", 0.25], ["Cl", "12i", 0.0059, 0.3655, 0.6355]], "relaxed_in": "r²SCAN+rVV10", "starting_structure": "a calculated one from the Alexandria database"}, "values": {"refractive_index_at_long_wavelengths": 1.74, "electronic_permittivity": 3.02, "refractive_index_at_589_nm": 1.77, "refractive_index_at_589_nm_by_polarisation": {"across c": 1.77, "along c": 1.76}, "birefringence_at_long_wavelengths": 0.005, "birefringence_at_589_nm": 0.005, "abbe_number": 37, "onset_of_direct_absorption_at_1_per_μm_eV": 5.66, "onset_above_band_gap_eV": 0.03, "onset_of_direct_absorption_at_10_per_μm_eV": 5.71, "direct_absorption_at_589_nm_per_μm": 0, "efficiency_of_an_ideal_solar_cell_0.5_μm_thick_by_direct_absorption_percent": 0.0}, "ground_state": {"method": "r²SCAN+rVV10", "program": "dft", "energy_above_hull_meV_per_atom": 16, "magnetic_order": "none"}, "notes_on_the_results": {"notes": ["Every transition is moved up by 1.16 eV, which makes the least direct gap 5.66 eV, as in HSE06. The band gap in HSE06 is 5.64 eV, and without phonons nothing is absorbed between the two.", "The transition across r²SCAN+rVV10's least direct gap, at M, is forbidden or nearly so: its Kane energy 2|p|²/m is under 0.01 eV. The first transition at that point whose mean Kane energy is 1 eV or more lies 0.76 eV higher. But absorption is strong just above that gap, so the transition across the least direct gap doesn't describe the edge.", "Up to 13 eV, the mean ε₂, smoothed by 0.1 eV, has peaks of 3.1 at 6.3 eV, 2.4 at 7.8 eV, 3.3 at 9.2 eV and 3.5 at 10.6 eV."]}, "run_times": {"this_property": ["HSE06 single point with band energies (18 atoms, 18 k-points, bands at 5 k-points): 34 s on 16 vCPUs (Intel Xeon).", "r²SCAN+rVV10 single point with independent-particle optics (18 atoms, 48 k-points, 169 bands, k·p interpolation between the k-points): 60 s on 4 vCPUs (Intel Xeon).", "r²SCAN+rVV10 single point with independent-particle optics (18 atoms, 48 k-points, 1 k-point for the optics, 62 empty bands): 49 s on 4 vCPUs (Intel Xeon).", "Together these used 16 vCPU-minutes."]}}